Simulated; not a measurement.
{"molecule": "CoH(chd)", "what": "The cross section and rate for the ionisation of (1,3-cyclohexadiene)hydridocobalt by electrons, with its polarisability, in the gas", "formula": "C6H9Co", "ligands": {"chd": "1,3-cyclohexadiene"}, "about": "Each species is calculated as one molecule in vacuum, in its lowest form found. Molecules are chosen to fill series, and some have never been made.", "series": ["The ions of MH(chd), in the gas", "The ions of Co(chd)X, in the gas", "The ions of CoHL (L neutral), in the gas"], "method": {"structure": "The lowest form found of the neutral, a triplet, from starts that the learned potential OrbMol-v2 proposed. It was relaxed in ωB97X-D3(BJ), in PySCF.", "cross_section": "The binary-encounter-Bethe (BEB) model of Kim and Rudd (Phys. Rev. A 50, 3954), a formula with no fitted constant, on the binding and kinetic energies of Hartree–Fock orbitals from PySCF 2.15.1. Those are in def2-TZVP. The level with the largest share (63%) of the orbital that ωB97X-D3(BJ)'s ion lacks is moved to ωB97M-V's vertical ionisation energy, as is any that lies above that, and the others keep Hartree–Fock's energies, which are often too deep. The rates depend strongly on those levels, so they're rougher than the peak. It's the total over all the ions that a collision gives, but leaves out excitation followed by autoionisation. Orbitals of like energies are listed together. Atoms beyond Ne have that basis uncontracted, and SBKJC core potentials, after Huo and Kim (Chem. Phys. Lett. 319, 576). Ionisation from those cores is left out.", "on_G₀W₀'s_levels": "The same sum, on ωB97X-D3(BJ)'s orbitals in that basis, with their binding energies from PySCF's G₀W₀ (density-fitted, by analytic continuation), and with no level moved. Each estimates a band of the photoelectron spectrum, without spin–orbit coupling, though beyond about 20 eV a real band often breaks up into satellites. Levels that DFT puts deeper than 40 eV only keep DFT's energies, and are marked so. A level's make-up is Löwdin's, in the free atoms' orbitals. Each spin has levels of its own, which only roughly stand for the ion's multiplets.", "dipole_and_polarisability": "ωB97M-V without its VV10 term, in PySCF, with all electrons in x2c-TZVPPall and diffuse functions. The polarisability is the electronic part alone, from the dipole in small static fields."}, "checks_against_measurements": ["On 1 measured peak cross section of a transition metal's compound, BEB on Hartree–Fock's levels is off by 0.30 Å² (2.0%), but that is too few to judge. BEB on G₀W₀'s levels is off by 9.7%.", "The rates, and the cross sections away from the peak, aren't checked.", "On 23 measured first photoelectron bands of transition metals' compounds (mostly closed shells), G₀W₀ is off by a mean of 0.25 eV (2.6%) and at most 0.7 eV, which passes the limit of 5% that was set beforehand. Their deeper levels aren't checked.", "On 16 measured polarisabilities (of hydrides, halides, three metallocenes and OsO4), ωB97M-V is off by a mean of 0.31 Å³ (3.6%), which passes the limit of 6% that was set beforehand, as do its trends. It had no case like this one, so this counts as unchecked."], "doubts": ["Some of these results are doubtful; see the notes after them."], "vertical_ionisation_energy_eV": {"ωB97M-V": 7.52, "PBE0-D3(BJ)": 7.49, "r²SCAN-D4": 7.6, "B2GP-PLYP-D3(BJ)": 7.35, "CCSD(T)": 7.57}, "Hartree–Fock_orbitals_[binding_eV,kinetic_eV,electrons]": [[7.1, 39.2, 1, "moved to the ionisation energy"], [8.0, 36.1, 1], [9.8, 20.5, 1], [10.3, 34.2, 1], [10.9, 21.4, 1], [12.6, 35.1, 2], [12.9, 38.5, 1], [13.0, 34.6, 1], [13.0, 49.1, 1], [13.7, 32.3, 1], [13.9, 29.0, 1], [14.2, 88.9, 1], [14.3, 197.6, 1], [14.6, 131.3, 1], [15.0, 39.7, 1], [15.3, 32.9, 1], [15.5, 40.2, 1], [15.8, 31.8, 1], [15.8, 40.5, 1], [16.0, 35.9, 1], [16.8, 118.0, 1], [17.1, 91.5, 1], [17.3, 180.5, 1], [17.4, 23.8, 1], [18.1, 74.9, 1], [18.3, 36.5, 1], [18.5, 197.8, 1], [19.0, 200.8, 2], [19.2, 31.5, 1], [19.4, 68.8, 1], [22.0, 43.8, 1], [22.9, 37.3, 2], [23.2, 39.4, 1], [27.7, 40.3, 3], [27.8, 37.6, 1], [31.2, 37.3, 2], [76.8, 113.9, 3], [86.5, 116.3, 3], [120.8, 60.1, 1], [128.9, 60.9, 1], [305.7, 435.9, 12]], "BEB_cross_section_Å²": {"8 eV": 0.0537, "10 eV": 0.515, "12 eV": 1.28, "15 eV": 2.85, "20 eV": 6.13, "30 eV": 11.1, "50 eV": 15.5, "70 eV": 16.6, "100 eV": 16.3, "200 eV": 13.3, "500 eV": 8.11, "1000 eV": 5.01}, "its_peak": {"eV": 78, "Å²": 16.6}, "BEB_rate_coefficient_for_Maxwellian_electrons_m³_per_s": {"kT = 2 eV": {"value": 7.2e-16, "with_the_methods'_highest_and_lowest_ionisation_energies": [7e-16, 7.5e-16]}, "kT = 3 eV": {"value": 4.4e-15, "with_the_methods'_highest_and_lowest_ionisation_energies": [4.4e-15, 4.5e-15]}, "kT = 5 eV": {"value": 2.4e-14, "with_the_methods'_highest_and_lowest_ionisation_energies": [2.4e-14, 2.5e-14]}, "kT = 10 eV": {"value": 1.2e-13, "with_the_methods'_highest_and_lowest_ionisation_energies": [1.2e-13, 1.2e-13]}}, "on_G₀W₀'s_levels": {"G₀W₀_levels_[binding_eV,kinetic_eV,electrons,make-up]": [[7.4, 76.0, 1, "35% C 2p, 31% Co 3d"], [8.0, 69.8, 1, "75% C 2p"], [8.2, 195.3, 2, "94% Co 3d"], [8.4, 45.4, 1, "48% H 1s, 26% Co 4s"], [9.4, 44.0, 1, "75% C 2p"], [9.4, 66.4, 1, "53% H 1s, 31% Co 3d"], [9.7, 204.2, 2, "94% Co 3d"], [10.3, 131.0, 1, "57% Co 3d, 25% C 2p"], [10.5, 194.6, 1, "88% Co 3d"], [11.0, 131.0, 1, "51% Co 3d, 32% C 2p"], [11.9, 46.7, 1, "69% C 2p, 23% H 1s"], [12.0, 36.6, 1, "74% C 2p, 24% H 1s"], [12.2, 61.7, 1, "63% C 2p, 20% H 1s"], [12.3, 38.8, 1, "74% C 2p, 22% H 1s"], [12.6, 31.6, 1, "78% C 2p"], [12.6, 49.4, 1, "68% C 2p"], [13.2, 53.2, 1, "57% C 2p, 25% H 1s"], [13.3, 30.2, 1, "64% C 2p, 32% H 1s"], [14.2, 33.7, 1, "74% C 2p, 21% H 1s"], [14.2, 42.8, 1, "70% C 2p"], [14.7, 33.1, 1, "71% C 2p, 25% H 1s"], [14.7, 36.6, 1, "92% C 2p"], [14.7, 41.2, 2, "78% C 2p"], [16.0, 24.2, 2, "72% C 2p, 22% H 1s"], [16.7, 36.3, 2, "39% H 1s, 34% C 2p"], [17.5, 27.3, 2, "64% C 2p, 26% H 1s"], [19.9, 38.6, 2, "46% C 2p, 33% C 2s"], [20.6, 38.3, 2, "41% C 2p, 35% C 2s"], [24.0, 40.3, 4, "58% C 2s, 24% C 2p"], [26.7, 37.9, 2, "68% C 2s"], [66.6, 113.7, 3, "100% Co 3p", "DFT's"], [69.9, 115.0, 3, "100% Co 3p", "DFT's"], [104.7, 59.9, 1, "98% Co 3s", "DFT's"], [107.8, 60.3, 1, "98% Co 3s", "DFT's"], [280.1, 435.5, 12, "99% C 1s", "DFT's"]], "BEB_cross_section_Å²": {"8 eV": 0.0438, "10 eV": 0.614, "12 eV": 1.51, "15 eV": 3.48, "20 eV": 7.36, "30 eV": 13.2, "50 eV": 18.2, "70 eV": 19.5, "100 eV": 19.3, "200 eV": 15.9, "500 eV": 9.8, "1000 eV": 6.08}, "its_peak": {"eV": 80, "Å²": 19.6}, "BEB_rate_coefficient_for_Maxwellian_electrons_m³_per_s": {"kT = 2 eV": 8.4e-16, "kT = 3 eV": 5.3e-15, "kT = 5 eV": 2.9e-14, "kT = 10 eV": 1.4e-13}, "agreement": "Its first level, at 7.38 eV, is 2% below ωB97M-V's vertical ionisation energy. Its peak is 18% above that on Hartree–Fock's levels, and its rate at kT = 3 eV is 19% above theirs."}, "in_ωB97M-V": {"dipole_moment_D": 3.12, "mean_polarisability_Å³": 14.8}, "atoms_in_ωB97X-D3(BJ)_Å": "Co 0.000 0.000 0.000; H -0.597 -1.399 -0.401; C 1.669 0.660 -2.087; C 2.560 -0.025 -1.014; C 2.104 0.226 0.416; C 1.409 1.380 0.760; C 0.581 2.018 -0.238; C 0.510 1.456 -1.507; H 2.282 1.353 -2.690; H 1.274 -0.087 -2.792; H 2.607 -1.110 -1.189; H 3.597 0.343 -1.103; H 2.614 -0.339 1.201; H 1.323 1.687 1.807; H -0.120 2.801 0.065; H -0.222 1.848 -2.219", "notes_on_the_results": {"doubts": ["In the reference determinant of CCSD(T), CoH(chd) is a mixture of spins (⟨S²⟩ is 2.37, against 2.00 for a pure triplet), which makes CCSD(T) and B2GP-PLYP-D3(BJ) less sure."]}, "run_times": ["ωB97X-D3(BJ) relaxations of a neutral species, with its vibrations, and its single points in four functionals and with spin–orbit coupling, and its ions at that structure, its Hartree–Fock orbitals and its dipole in small fields, in PySCF (16 atoms): 2,233 s on 8 vCPUs (Intel Xeon).", "ωB97X-D3(BJ) single points of a neutral and its cation, with the neutral's Hartree–Fock orbitals and G0W0 levels, in PySCF (16 atoms): 242 s on 8 vCPUs (Intel Xeon)."]}